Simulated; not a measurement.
{"formula": "ScCo2Si2", "space_group": "I4/mmm", "property": "surface energy and work function", "of": {"face": "(1 0 1)", "terminations": ["Co, with Si at 0.44 Å beneath it as cut", "Sc, with Co at 0.87 Å beneath it as cut"]}, "method": {"name": "r²SCAN on a slab", "program": "dft", "known_error": "In our r²SCAN tests, work functions were 0.2 eV too low on average and up to 0.7 (37 faces of 16 crystals), and five elements' mean surface energies within 21% of measurement; compounds' are untested."}, "notes": ["The slab has no spin, so any moment that Co would take up at the face is left out.", "The surface stress is rough: in our test on one face of a metal, it went from 0.8 to 1.9 N/m with the mesh and the thickness.", "The cut breaks 20.8 Sc–Co (3.03 Å), 20.8 Sc–Si (2.90 Å), 10.4 Co–Co (2.65 Å) and 10.4 Co–Si (2.22 Å) bonds per nm², for the two new faces together.", "The slab's two sides differ, so its energy and stress are their means, and any pair of numbers is in the order of the terminations.", "The slab is bare and stoichiometric. A learned potential (PET-OMat) chose its cut and starting positions, from which r²SCAN relaxed it, with its middle held. A reconstruction may have been missed, and no other thickness was tried."], "values": {"mean_surface_energy_J_per_m2": 2.51, "work_function_eV": [4.81, 3.13], "mean_tensile_surface_stress_averaged_over_directions_N_per_m": 0.7, "outer_atoms_move_out_from_slab_middle_A": [{"Co": -0.19}, {"Sc": -0.25}]}, "structure": {"cell": {"a": 3.747, "c": 9.54}, "sites": [["Sc", "2a", 0, 0, 0], ["Co", "4d", 0, 0.5, 0.25], ["Si", "4e", 0, 0, 0.3752]], "relaxed_in": "r²SCAN", "starting_structure": "a calculated one from the Materials Project", "slab": {"atoms": 20, "thickness_A": 14.0, "surface_cell": {"a": 3.75, "b": 5.46, "gamma": 110.1}}}, "ground_state": {"method": "r²SCAN", "program": "dft", "energy_above_hull_meV_per_atom": 0, "magnetic_order": "none"}, "notes_on_the_results": {"notes": ["Another cut of this face gives 2.51 J/m²."]}, "run_times": {"this_property": ["The learned potential PET-OMat, first guess at the structure, which DFT may not use (5 atoms): 9 s on 4 vCPUs (AMD EPYC).", "The learned potential PET-OMat, screening and relaxations of candidate slabs, 3 runs (at most 112 atoms): from 33 s (1 face) to 95 s (13 faces) on 16 vCPUs, summing to 2.9 min.", "r²SCAN relaxation in a fixed cell, 3 runs (cell with vacuum): from 8 s (15 atoms, 100 k-points, 4 steps) to 62 s (40 atoms, 40 k-points, 6 steps) on 16 vCPUs (AMD EPYC), summing to 1.9 min.", "r²SCAN relaxation in a fixed cell, 2 runs (30 atoms, 50 k-points, cell with vacuum): 4 s (4 steps) and 4 s (5 steps) on one H100 GPU.", "r²SCAN single point, 7 runs: from 35 s (5 atoms, 3,150 k-points) to 2.8 min (30 atoms, 120 k-points, cell with vacuum) on 4 vCPUs, summing to 8.2 min.", "r²SCAN single point, 3 runs: from 22 s (10 atoms, 1,710 k-points) to 62 s (40 atoms, 90 k-points, cell with vacuum) on 16 vCPUs (AMD EPYC), summing to 2.3 min.", "Together these used 2.5 vCPU-hours and 8 s of an H100.", "These runs were for 5 cuts of its faces together."]}}